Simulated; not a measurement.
{"formula": "V6Mo5Ge", "space_group": "Immm", "property": "electric field gradients and quadrupole couplings", "method": {"name": "r²SCAN", "program": "dft", "known_error": "In our tests on 74 crystals, 83 quadrupole couplings of various elements lay typically 10% from the measured ones, and within 25% four times in five, though small ones can be far off."}, "notes": ["The gradients are for atoms at rest. Vzz is the tensor's principal value of largest size. A coupling is the size of eQVzz/h, for the isotope's tabulated quadrupole moment Q (Stone, IAEA, INDC(NDS)-0833, 2021). A site's number counts its element's sites in the structure's order."], "caution": "Some of these results are doubtful; see the notes after them.", "values": {"sites": {"V1": {"Vzz_1e21_V_per_m2": 2.74, "asymmetry": 0.8, "Vzz_axis": "along a", "isotope": "51V", "quadrupole_coupling_size_MHz": 3.45, "highest_NQR_line_MHz": 0.687}, "V2": {"Vzz_1e21_V_per_m2": 2.61, "asymmetry": 0.17, "Vzz_axis": "along its bonds to Ge and Mo", "isotope": "51V", "quadrupole_coupling_size_MHz": 3.28, "highest_NQR_line_MHz": 0.7}, "Mo1": {"Vzz_1e21_V_per_m2": 12.5, "asymmetry": 0.01, "isotope": "95Mo", "quadrupole_coupling_size_MHz": 6.68, "highest_NQR_line_MHz": 2.0}, "Mo2": {"Vzz_1e21_V_per_m2": -0.92, "asymmetry": 0.92, "isotope": "95Mo", "quadrupole_coupling_size_MHz": 0.489, "highest_NQR_line_MHz": 0.131}, "Mo3": {"Vzz_1e21_V_per_m2": -5.24, "asymmetry": 0.32, "isotope": "95Mo", "quadrupole_coupling_size_MHz": 2.79, "highest_NQR_line_MHz": 0.821}, "Ge": {"Vzz_1e21_V_per_m2": 1.88, "asymmetry": 0.47, "isotope": "73Ge", "quadrupole_coupling_size_MHz": 8.9, "highest_NQR_line_MHz": 1.46}}}, "structure": {"cell": {"a": 4.295, "b": 6.125, "c": 12.973}, "sites": [["V", "4g", 0, 0.2397, 0], ["V", "8l", 0, 0.2528, 0.3314], ["Mo", "2b", 0, 0.5, 0.5], ["Mo", "4i", 0, 0, 0.1689], ["Mo", "4j", 0.5, 0, 0.3403], ["Ge", "2c", 0.5, 0.5, 0]], "relaxed_in": "r²SCAN", "starting_structure": "a calculated one from the Alexandria database"}, "ground_state": {"method": "r²SCAN", "program": "dft", "energy_above_hull_meV_per_atom": 44, "magnetic_order": "none"}, "notes_on_the_results": {"notes": ["By Löwdin's projections, V1's d orbitals hold 3.96 electrons, and dxy + dx²−y² − (dxz + dyz)/2 − dz² is +0.13, with z along the axis of Vzz; V2's d orbitals hold 3.91 electrons, and dxy + dx²−y² − (dxz + dyz)/2 − dz² is +0.12, with z along the axis of Vzz. These counts move charge from anions to cations, so they compare only between sites with like neighbours, and to about 0.03 electron. A positive imbalance makes Vzz more positive, but uneven p orbitals, which aren't counted, often outweigh it.", "At Mo1, Mo2, Mo3 and Ge, a coarser mesh of k-points may change the gradient by up to a quarter, or by 0.04 × 10²¹ V/m² where it is small.", "Where the asymmetry is near 1, Vzz's sign and axis say little."]}, "run_times": {"this_property": ["r²SCAN single point with electric field gradients, 2 runs (12 atoms): 11 s (540 k-points) and 18 s (1,125 k-points) on 16 vCPUs (AMD EPYC).", "r²SCAN single point (12 atoms, 540 k-points): 15 s on 16 vCPUs (AMD EPYC).", "Together these used 12 vCPU-minutes."]}}